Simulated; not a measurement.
{"formula": "GdTi2O5", "space_group": "Pbam", "property": "surface energy and band edges", "of": {"face": "(1 0 1)", "termination": "Ti, with GdO2 at 0.12 Å beneath it as cut", "pattern": "2 of 2 that end so"}, "method": {"name": "r²SCAN+U (U = 1.4 eV on Ti) on a slab", "program": "dft", "known_error": "Magnets with a gap are untested, and on ten faces of other crystals ionisation energies were on average 0.8 eV too low in r²SCAN and 0.4 eV off in HSE06, and up to 1.7 and 1.1 too low. No slab in those tests had a U."}, "notes": ["The slab was started in the crystal's magnetic order, and no other was tried at the face.", "The moments are sizes, for each element's outermost atoms, however deep those lie. Each is within a sphere whose radius is about 0.4 of its atom's shortest bond, so a change in that bond at the face changes the value by that alone.", "The cut breaks 9.7 Ti–O (1.92 to 2.07 Å) and 7.3 Gd–O (2.41 to 2.64 Å) bonds per nm², for the two new faces together.", "The slab is bare and stoichiometric. A learned potential (PET-OMat, with Tb for Gd) chose its cut and starting positions, from which r²SCAN+U relaxed it, with its middle held. A reconstruction may have been missed.", "The remaining notes are on the crystal's structure and ground state.", "In our tests on oxides, the gap in r²SCAN with a U missed measured ones by 0.5 eV on average, and was about as often too wide as too narrow.", "r²SCAN+U can choose the wrong magnetic order, or give one to a crystal that really has none."], "caution": "Some of these results are doubtful; see the notes after them.", "values": {"surface_energy_J_per_m2": 1.18, "ionisation_energy_eV": 3.18, "electron_affinity_eV": 2.37, "gap_at_face_eV": 0.81, "tensile_surface_stress_averaged_over_directions_N_per_m": -0.3, "outer_atoms_move_out_from_slab_middle_A": {"Ti": -0.31}, "moment_within_spheres_of_topmost_atoms_μB": {"Gd": 6.84, "Ti": 0.43}, "their_moment_within_spheres_in_the_crystal_μB": {"Gd": 6.88, "Ti": 0.0}}, "structure": {"cell": {"a": 7.611, "b": 8.592, "c": 5.857}, "sites": [["Gd", "4g", 0.1439, 0.331, 0], ["Ti", "4e", 0, 0, 0.2474], ["Ti", "4h", 0.1161, 0.6456, 0.5], ["O", "4f", 0, 0.5, 0.2822], ["O", "4g", 0.1732, 0.0593, 0], ["O", "4h", 0.1633, 0.087, 0.5], ["O", "8i", 0.1088, 0.7905, 0.2501]], "relaxed_in": "r²SCAN+U (U = 1.4 eV on Ti)", "starting_structure": "a guess, made by putting other elements into another crystal's structure, and relaxing or resizing it with learned potentials", "slab": {"atoms": 160, "thickness_A": 23.2, "surface_cell": {"a": 8.59, "b": 9.6, "gamma": 90.0}}}, "ground_state": {"method": "r²SCAN+U", "program": "dft", "energy_above_hull_meV_per_atom": 0, "magnetic_order": "antiferromagnetic", "kind_of_order_is_decided_in_this_method": false}, "notes_on_the_results": {"notes": ["A calculation of the band edges in HSE06 failed.", "In the slab's middle, the orbitals that have a U started from the crystal's own filling. Near its faces they went on from a thinner slab's, which had started from that too. The free atoms were slightly shaken. Some or all of the outer Ti ions ended in another filling than the crystal's. The outer ions' other fillings weren't searched, and one may lie lower.", "Another cut of this face gives 1.18 J/m².", "The remaining notes are on the crystal's structure and ground state.", "The magnetic order is undecided, since the lowest states are too close to rank with confidence."]}, "run_times": {"this_property": ["The learned potential PET-OMat, first guess at the structure, which DFT may not use (32 atoms): 11 s on 4 vCPUs (AMD EPYC).", "The learned potential PET-OMat, screening and relaxations of candidate slabs, 4 runs: from 91 s (at most 96 atoms, 1 face) to 8.8 min (at most 96 atoms, 10 faces) on 16 vCPUs, summing to 18 min.", "r²SCAN+U relaxation in a fixed cell, 8 runs (spin-polarised): from 2.4 min (32 atoms, 80 k-points, 6 steps) to 37 min (96 atoms, 9 k-points, cell with vacuum, 10 steps) on 16 vCPUs (AMD EPYC), summing to 2.1 h.", "r²SCAN+U relaxation in a fixed cell, 2 runs (160 atoms, 9 k-points, spin-polarised, cell with vacuum, 7 steps): 12 to 13 min each on 32 vCPUs (AMD EPYC).", "r²SCAN+U single point, 13 runs (spin-polarised): from 89 s (32 atoms, 80 k-points) to 18 min (160 atoms, 12 k-points, cell with vacuum) on 16 vCPUs, summing to 62 min.", "r²SCAN+U single point with band energies, 5 runs (spin-polarised): from 23 s (32 atoms, 24 k-points, bands at 1 k-point) to 20 min (160 atoms, 12 k-points, bands at 17 k-points, cell with vacuum) on 16 vCPUs, summing to 52 min.", "HSE06 single point with band energies (32 atoms, 24 k-points, bands at 4 k-points, spin-polarised): 2.6 min on 16 vCPUs (AMD EPYC).", "HSE06 single point, with its SCF unconverged, 2 runs (64 atoms, 6 k-points, spin-polarised, cell with vacuum): 22 to 32 min each on 16 vCPUs (AMD EPYC).", "HSE06 single point, with its SCF unconverged, 3 runs (96 atoms, 4 k-points, spin-polarised, cell with vacuum): 42 to 89 min each on 32 vCPUs (AMD EPYC), summing to 2.9 h.", "HSE06 single point, unfinished (96 atoms, 4 k-points, spin-polarised, cell with vacuum): 5.0 h on 32 vCPUs (AMD EPYC).", "Together these used 350 vCPU-hours.", "These runs were for 4 cuts of its faces together."]}}